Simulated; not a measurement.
{"material": "amorphous B₂Hf₂O₇ on SiGe₃", "family": "amorphous insulators on silicon, germanium and other cubic channels", "design": {"channel": "SiGe3", "host": "Hf", "guest": "B", "share": 0.5, "nitrogen": 0}, "what": "one periodic stack of amorphous B₂Hf₂O₇ and SiGe₃(001), with two interfaces", "formula": "Hf24B24Ge64O100Si24", "method": "A stack is periodic, with two abrupt interfaces on SiGe₃(001), and has no native oxide, interlayer, hydrogen or fixed charge. The insulator has just enough extra anions to take the electrons of the faces' cut bonds. The channel is an unstrained, ordered cell of eight atoms, and not a random alloy. The insulator was melted and quenched between the faces by the learned potential PET-MAD, with every mass set to 25 u, under restraints that keep the channel whole, its back bonds free of anions, the anions apart and the film unpolarised. Then r²SCAN relaxed it for up to about eight steps at one k-point, with the channel's inner planes held, and lined up the two sides by the potentials at their atoms. The insulator's edges are medians over 6 cells of the glass alone, which PET-MAD quenched and r²SCAN relaxed. They are from PBE0 with 1/ε∞ of exact exchange, in one snapshot of PET-MAD's zero-point and 300 K vibrations. The channel's edges are HSE06's at r²SCAN's lattice, with the valence edge raised as spin–orbit coupling raises r²SCAN's. The code is our DFT code, but for the channel's lattice and spin–orbit shift and the glass's ε∞, which are VASP's.", "check_against_measurements": {"summary": "This method failed its check, against internal photoemission from one group on 12 channels and photoemission from seven groups on silicon. Between channels, a change in the insulator's conduction edge over the channel's valence edge was 0.68 eV off (root mean square), where 0.5 was allowed and predicting no change gives 0.70. A change of insulator was 0.69 eV off for electrons, against 0.64, and 0.87 for holes, against 0.92. Without silica, both were about twice as far off as predicting no change. Against internal photoemission, the conduction edges of insulators other than silica lay 0.5 eV too low on silicon, on average, and 0.5 eV too high on germanium. Barriers for holes were 0.7 eV too high on average, and Al₂O₃'s and HfO₂'s on silicon 0.9 to 2.3 eV too high. Nine of the alloy channels weren't compared, SiGe among them. The channel's gap, which the barrier for electrons subtracts, is unchecked, as are the density, the permittivity and the bonds.", "properties": {}}, "caveats": ["The potential feels no long-range field, and it sets where the ions near the interface end up, and so the interface's dipole. Melting eight pairs again in r²SCAN moved their mean barriers by up to 0.7 eV, and the standard errors leave that out.", "A stack has a gap if r²SCAN gives it over 0.3 eV at its one k-point. The others are averaged in, and the mean is unsound if they are the majority.", "By our own rule, a cell is partly crystallised if its cations' strongest Bragg peak is over half a perfect crystal's. Glassy ones have 0.15 to 0.4 of it, and some lie between.", "The hybrid's gaps of these glasses can miss those of real films by about 2 eV either way. Silica's is 9.9 eV against a measured 8.9 (Afanas'ev and Stesmans, 2000)."], "this_stack": {"electron_barrier_ev": 2.989, "hole_barrier_ev": 3.514, "r2scan_gap_at_one_k_point_ev": 1.14}, "mean_of_all_stacks": {"electron_barrier_ev": 2.792, "hole_barrier_ev": 3.714, "percent_with_a_gap": 90.0}, "partly_crystallised": false, "strongest_bragg_peak_of_the_cations": 0.195, "mean_atom_of_the_channel_faces": {"bonds_to_insulator_anions": 2.125, "bonds_to_insulator_cations": 0.0, "bonds_along_the_face": 0.0, "share_with_under_four_bonds": 0.0}, "largest_force_left_ev_angstrom": 0.386, "quench_ps": 13.8, "structure_from_learned_potential": {"lattice_angstrom": [[11.229, 0.0, 0.0], [0.0, 11.229, 0.0], [0.0, 0.0, 33.706]], "sites_fractional": [["Ge", 0.0526, 0.0389, 0.4202], ["Ge", 0.2816, 0.2646, 0.4142], ["Ge", 0.9977, 0.497, 0.4203], ["Ge", 0.2298, 0.7179, 0.4161], ["Ge", 0.5105, 0.016, 0.4038], ["Ge", 0.7335, 0.2336, 0.4158], ["Ge", 0.4812, 0.4819, 0.4198], ["Ge", 0.7651, 0.76, 0.4182], ["Ge", 0.3733, 0.1307, 0.3667], ["Ge", 0.3731, 0.6144, 0.3721], ["Ge", 0.8849, 0.1221, 0.3777], ["Ge", 0.8779, 0.6241, 0.3749], ["Si", 0.127, 0.3733, 0.3753], ["Si", 0.1371, 0.882, 0.378], ["Si", 0.6296, 0.3835, 0.3747], ["Si", 0.6346, 0.8725, 0.3728], ["Si", 0.248, 0.9975, 0.3325], ["Si", 0.2435, 0.4954, 0.3328], ["Si", 0.7561, 0.9995, 0.3343], ["Si", 0.7514, 0.5031, 0.3339], ["Ge", 0.0016, 0.2531, 0.3344], ["Ge", 0.005, 0.7576, 0.3357], ["Ge", 0.5083, 0.2597, 0.3318], ["Ge", 0.5001, 0.7507, 0.3342], ["Ge", 0.1264, 0.1236, 0.2915], ["Ge", 0.3736, 0.3764, 0.2915], ["Ge", 0.1264, 0.6236, 0.2915], ["Ge", 0.3736, 0.8764, 0.2915], ["Ge", 0.6264, 0.1236, 0.2915], ["Ge", 0.8736, 0.3764, 0.2915], ["Ge", 0.6264, 0.6236, 0.2915], ["Ge", 0.8736, 0.8764, 0.2915], ["Ge", 0.0014, 0.9986, 0.2489], ["Ge", 0.2486, 0.2514, 0.2489], ["Ge", 0.0014, 0.4986, 0.2489], ["Ge", 0.2486, 0.7514, 0.2489], ["Ge", 0.5014, 0.9986, 0.2489], ["Ge", 0.7486, 0.2514, 0.2489], ["Ge", 0.5014, 0.4986, 0.2489], ["Ge", 0.7486, 0.7514, 0.2489], ["Ge", 0.3736, 0.1236, 0.2073], ["Ge", 0.3736, 0.6236, 0.2073], ["Ge", 0.8736, 0.1236, 0.2073], ["Ge", 0.8736, 0.6236, 0.2073], ["Si", 0.1264, 0.3764, 0.2073], ["Si", 0.1264, 0.8764, 0.2073], ["Si", 0.6264, 0.3764, 0.2073], ["Si", 0.6264, 0.8764, 0.2073], ["Si", 0.2486, 0.9986, 0.1666], ["Si", 0.2486, 0.4986, 0.1666], ["Si", 0.7486, 0.9986, 0.1666], ["Si", 0.7486, 0.4986, 0.1666], ["Ge", 0.0014, 0.2514, 0.1666], ["Ge", 0.0014, 0.7514, 0.1666], ["Ge", 0.5014, 0.2514, 0.1666], ["Ge", 0.5014, 0.7514, 0.1666], ["Ge", 0.1264, 0.1236, 0.1249], ["Ge", 0.3736, 0.3764, 0.1249], ["Ge", 0.1264, 0.6236, 0.1249], ["Ge", 0.3736, 0.8764, 0.1249], ["Ge", 0.6264, 0.1236, 0.1249], ["Ge", 0.8736, 0.3764, 0.1249], ["Ge", 0.6264, 0.6236, 0.1249], ["Ge", 0.8736, 0.8764, 0.1249], ["Ge", 0.996, 0.9985, 0.0791], ["Ge", 0.249, 0.2533, 0.0845], ["Ge", 0.9901, 0.5059, 0.0839], ["Ge", 0.2487, 0.7575, 0.0818], ["Ge", 0.5032, 0.9946, 0.0815], ["Ge", 0.7572, 0.2494, 0.079], ["Ge", 0.5053, 0.4996, 0.0806], ["Ge", 0.7506, 0.7569, 0.08], ["Ge", 0.3704, 0.122, 0.0442], ["Ge", 0.374, 0.6291, 0.0414], ["Ge", 0.8679, 0.1153, 0.0317], ["Ge", 0.855, 0.6107, 0.0383], ["Si", 0.1176, 0.3769, 0.0478], ["Si", 0.1282, 0.88, 0.038], ["Si", 0.6439, 0.387, 0.0381], ["Si", 0.6315, 0.8868, 0.0353], ["Si", 0.2308, 0.0313, 0.0009], ["Si", 0.2268, 0.5099, 0.0105], ["Si", 0.7195, 0.0198, 0.9845], ["Si", 0.7028, 0.5048, 0.9798], ["Ge", 0.0264, 0.2388, 0.0012], ["Ge", 0.0256, 0.7147, 0.0032], ["Ge", 0.5214, 0.2347, 0.0083], ["Ge", 0.5168, 0.74, 0.9976], ["O", 0.8588, 0.8424, 0.8571], ["O", 0.203, 0.8454, 0.8236], ["B", 0.7431, 0.206, 0.838], ["O", 0.798, 0.5886, 0.8599], ["B", 0.1728, 0.9645, 0.826], ["O", 0.522, 0.8179, 0.7061], ["O", 0.4093, 0.5718, 0.9194], ["O", 0.7459, 0.957, 0.9427], ["O", 0.5516, 0.4511, 0.786], ["O", 0.0113, 0.9784, 0.4688], ["O", 0.3966, 0.9738, 0.8784], ["O", 0.042, 0.2303, 0.5128], ["B", 0.4602, 0.5211, 0.5891], ["O", 0.0423, 0.4838, 0.7636], ["O", 0.2781, 0.3266, 0.5307], ["O", 0.0649, 0.0759, 0.7068], ["O", 0.7834, 0.9106, 0.7462], ["O", 0.0618, 0.4365, 0.4662], ["Hf", 0.6843, 0.5295, 0.4797], ["O", 0.6332, 0.3306, 0.7327], ["Hf", 0.0121, 0.7915, 0.8265], ["O", 0.5737, 0.5689, 0.5931], ["O", 0.5288, 0.8386, 0.4996], ["O", 0.8682, 0.2287, 0.5469], ["O", 0.1377, 0.6061, 0.9898], ["O", 0.1956, 0.8619, 0.5789], ["B", 0.0723, 0.562, 0.7944], ["B", 0.7183, 0.8391, 0.7742], ["O", 0.9376, 0.4242, 0.9001], ["O", 0.0398, 0.6945, 0.8844], ["Hf", 0.6296, 0.2721, 0.9245], ["Hf", 0.4182, 0.6832, 0.5019], ["O", 0.8935, 0.0828, 0.7702], ["O", 0.4963, 0.725, 0.7903], ["Hf", 0.1246, 0.5945, 0.4979], ["O", 0.2604, 0.1471, 0.7352], ["O", 0.5654, 0.5026, 0.8597], ["B", 0.6272, 0.6315, 0.5638], ["O", 0.5647, 0.3957, 0.4626], ["B", 0.9114, 0.3391, 0.9317], ["O", 0.6109, 0.62, 0.9788], ["O", 0.765, 0.4587, 0.524], ["O", 0.6335, 0.0061, 0.6548], ["B", 0.0848, 0.7459, 0.9183], ["Hf", 0.3589, 0.4078, 0.9278], ["O", 0.8431, 0.1478, 0.8493], ["O", 0.2029, 0.4111, 0.9045], ["B", 0.5008, 0.9447, 0.4798], ["O", 0.5454, 0.0449, 0.4943], ["O", 0.4027, 0.9097, 0.7874], ["B", 0.8492, 0.5568, 0.824], ["B", 0.3762, 0.6587, 0.6369], ["O", 0.0629, 0.9703, 0.8459], ["Hf", 0.5613, 0.2219, 0.4838], ["O", 0.7096, 0.7192, 0.5684], ["O", 0.2939, 0.5356, 0.515], ["B", 0.4261, 0.744, 0.7018], ["Hf", 0.6278, 0.6023, 0.8137], ["O", 0.1387, 0.132, 0.9856], ["O", 0.1562, 0.1517, 0.4391], ["O", 0.8482, 0.4687, 0.4519], ["Hf", 0.8841, 0.6134, 0.9125], ["O", 0.7013, 0.9845, 0.5586], ["O", 0.8373, 0.5263, 0.9628], ["O", 0.7418, 0.7353, 0.7892], ["O", 0.5095, 0.6038, 0.4537], ["O", 0.429, 0.6586, 0.6725], ["O", 0.612, 0.9023, 0.7797], ["B", 0.5513, 0.3528, 0.7605], ["O", 0.6045, 0.0, 0.8695], ["O", 0.4419, 0.937, 0.4441], ["Hf", 0.6151, 0.9642, 0.7116], ["O", 0.2979, 0.4201, 0.9827], ["Hf", 0.3851, 0.1013, 0.7761], ["Hf", 0.5744, 0.6151, 0.908], ["B", 0.8889, 0.9633, 0.7639], ["B", 0.1601, 0.111, 0.7205], ["B", 0.5051, 0.8452, 0.7868], ["O", 0.1535, 0.4948, 0.8245], ["O", 0.8696, 0.8778, 0.4308], ["O", 0.4785, 0.2914, 0.962], ["B", 0.9914, 0.3756, 0.7698], ["O", 0.744, 0.2395, 0.4683], ["O", 0.7411, 0.1206, 0.6985], ["O", 0.3564, 0.7479, 0.5525], ["O", 0.9193, 0.3271, 0.7418], ["O", 0.9659, 0.8834, 0.7789], ["O", 0.6411, 0.4502, 0.9368], ["O", 0.3314, 0.3854, 0.8338], ["B", 0.971, 0.1635, 0.5384], ["O", 0.2853, 0.7279, 0.4656], ["O", 0.1215, 0.6765, 0.7859], ["O", 0.742, 0.7123, 0.9221], ["O", 0.8544, 0.8841, 0.5026], ["O", 0.1927, 0.7954, 0.921], ["O", 0.6304, 0.1375, 0.975], ["O", 0.7292, 0.7062, 0.4664], ["B", 0.3313, 0.4322, 0.5361], ["B", 0.9079, 0.9088, 0.4681], ["O", 0.7096, 0.2242, 0.7997], ["B", 0.491, 0.034, 0.8603], ["O", 0.101, 0.6302, 0.4345], ["O", 0.0114, 0.3118, 0.8055], ["O", 0.6655, 0.2577, 0.8651], ["Hf", 0.6994, 0.8415, 0.5268], ["O", 0.0133, 0.5119, 0.5337], ["O", 0.7278, 0.1789, 0.6283], ["Hf", 0.0829, 0.3756, 0.8663], ["O", 0.5831, 0.6199, 0.5248], ["O", 0.3361, 0.578, 0.8046], ["O", 0.3217, 0.7585, 0.6225], ["O", 0.3739, 0.5551, 0.6145], ["O", 0.4691, 0.304, 0.8932], ["Hf", 0.7772, 0.2306, 0.7445], ["O", 0.08, 0.758, 0.5115], ["O", 0.4986, 0.0674, 0.7332], ["O", 0.0822, 0.2064, 0.8696], ["O", 0.7778, 0.5055, 0.7976], ["O", 0.3398, 0.413, 0.4246], ["O", 0.0055, 0.3174, 0.956], ["O", 0.5966, 0.1409, 0.4232], ["O", 0.2139, 0.0606, 0.807], ["O", 0.368, 0.2146, 0.4628], ["O", 0.597, 0.7382, 0.8646], ["O", 0.993, 0.0534, 0.5518], ["Hf", 0.7162, 0.8662, 0.8883], ["O", 0.3128, 0.981, 0.9649], ["Hf", 0.1041, 0.9197, 0.534], ["Hf", 0.0006, 0.1329, 0.8248], ["O", 0.9651, 0.5966, 0.8193], ["O", 0.9979, 0.7369, 0.9485], ["O", 0.4663, 0.2707, 0.7748], ["B", 0.2911, 0.7887, 0.5842], ["B", 0.7027, 0.1052, 0.659], ["Hf", 0.2978, 0.7365, 0.7833], ["Hf", 0.3494, 0.873, 0.9224], ["Hf", 0.2201, 0.1906, 0.4975], ["B", 0.2785, 0.4854, 0.8204], ["O", 0.4325, 0.4451, 0.5586], ["O", 0.2296, 0.0296, 0.5157], ["O", 0.4893, 0.7862, 0.9454], ["O", 0.3302, 0.7462, 0.7267], ["Hf", 0.9201, 0.3904, 0.5065], ["O", 0.8066, 0.2817, 0.9339], ["O", 0.5986, 0.2351, 0.5404], ["Hf", 0.7192, 0.1526, 0.5708], ["Hf", 0.5034, 0.3292, 0.8347], ["O", 0.466, 0.1259, 0.8333]]}, "structure_after_r2scan": {"lattice_angstrom": [[11.229, 0.0, 0.0], [0.0, 11.229, 0.0], [0.0, 0.0, 33.706]], "sites_fractional": [["Ge", 0.0488, 0.0352, 0.4182], ["Ge", 0.2702, 0.2492, 0.4087], ["Ge", 0.0268, 0.4973, 0.4096], ["Ge", 0.2346, 0.7222, 0.4135], ["Ge", 0.5165, 0.01, 0.4033], ["Ge", 0.7341, 0.2342, 0.4158], ["Ge", 0.4668, 0.4655, 0.4209], ["Ge", 0.7565, 0.7524, 0.4215], ["Ge", 0.3781, 0.1198, 0.3658], ["Ge", 0.3756, 0.61, 0.373], ["Ge", 0.883, 0.1221, 0.3778], ["Ge", 0.8709, 0.6154, 0.3785], ["Si", 0.1373, 0.3667, 0.3688], ["Si", 0.1341, 0.8792, 0.3768], ["Si", 0.6246, 0.3809, 0.3771], ["Si", 0.6375, 0.8656, 0.3731], ["Si", 0.2457, 0.9949, 0.3313], ["Si", 0.2498, 0.499, 0.3303], ["Si", 0.7556, 0.9975, 0.3342], ["Si", 0.7468, 0.4992, 0.3344], ["Ge", 0.9985, 0.2501, 0.3326], ["Ge", 0.9978, 0.7522, 0.3363], ["Ge", 0.508, 0.2586, 0.3319], ["Ge", 0.4991, 0.7484, 0.3339], ["Ge", 0.1264, 0.1236, 0.2915], ["Ge", 0.3736, 0.3764, 0.2915], ["Ge", 0.1264, 0.6236, 0.2915], ["Ge", 0.3736, 0.8764, 0.2915], ["Ge", 0.6264, 0.1236, 0.2915], ["Ge", 0.8736, 0.3764, 0.2915], ["Ge", 0.6264, 0.6236, 0.2915], ["Ge", 0.8736, 0.8764, 0.2915], ["Ge", 0.0014, 0.9986, 0.2489], ["Ge", 0.2486, 0.2514, 0.2489], ["Ge", 0.0014, 0.4986, 0.2489], ["Ge", 0.2486, 0.7514, 0.2489], ["Ge", 0.5014, 0.9986, 0.2489], ["Ge", 0.7486, 0.2514, 0.2489], ["Ge", 0.5014, 0.4986, 0.2489], ["Ge", 0.7486, 0.7514, 0.2489], ["Ge", 0.3736, 0.1236, 0.2073], ["Ge", 0.3736, 0.6236, 0.2073], ["Ge", 0.8736, 0.1236, 0.2073], ["Ge", 0.8736, 0.6236, 0.2073], ["Si", 0.1264, 0.3764, 0.2073], ["Si", 0.1264, 0.8764, 0.2073], ["Si", 0.6264, 0.3764, 0.2073], ["Si", 0.6264, 0.8764, 0.2073], ["Si", 0.2486, 0.9986, 0.1666], ["Si", 0.2486, 0.4986, 0.1666], ["Si", 0.7486, 0.9986, 0.1666], ["Si", 0.7486, 0.4986, 0.1666], ["Ge", 0.0014, 0.2514, 0.1666], ["Ge", 0.0014, 0.7514, 0.1666], ["Ge", 0.5014, 0.2514, 0.1666], ["Ge", 0.5014, 0.7514, 0.1666], ["Ge", 0.1264, 0.1236, 0.1249], ["Ge", 0.3736, 0.3764, 0.1249], ["Ge", 0.1264, 0.6236, 0.1249], ["Ge", 0.3736, 0.8764, 0.1249], ["Ge", 0.6264, 0.1236, 0.1249], ["Ge", 0.8736, 0.3764, 0.1249], ["Ge", 0.6264, 0.6236, 0.1249], ["Ge", 0.8736, 0.8764, 0.1249], ["Ge", 0.9954, 0.9965, 0.0798], ["Ge", 0.2492, 0.2518, 0.0852], ["Ge", 0.9913, 0.5036, 0.0838], ["Ge", 0.2508, 0.7519, 0.0818], ["Ge", 0.5019, 0.9941, 0.0825], ["Ge", 0.7567, 0.2472, 0.0799], ["Ge", 0.5049, 0.4979, 0.0812], ["Ge", 0.751, 0.7549, 0.0809], ["Ge", 0.3641, 0.1153, 0.0449], ["Ge", 0.3689, 0.6169, 0.0401], ["Ge", 0.8645, 0.1113, 0.0326], ["Ge", 0.8496, 0.6063, 0.0388], ["Si", 0.1169, 0.3715, 0.0479], ["Si", 0.1238, 0.872, 0.0391], ["Si", 0.6377, 0.3787, 0.0392], ["Si", 0.6261, 0.8805, 0.037], ["Si", 0.2248, 0.022, 0.0027], ["Si", 0.2207, 0.499, 0.0074], ["Si", 0.7109, 0.0139, 0.988], ["Si", 0.702, 0.4976, 0.9836], ["Ge", 0.0239, 0.232, 0.0028], ["Ge", 0.0183, 0.7088, 0.0045], ["Ge", 0.508, 0.2331, 0.0101], ["Ge", 0.5134, 0.731, 0.9998], ["O", 0.8473, 0.8399, 0.8612], ["O", 0.1921, 0.8426, 0.8257], ["B", 0.7324, 0.1986, 0.8382], ["O", 0.7935, 0.5848, 0.8602], ["B", 0.165, 0.9626, 0.8289], ["O", 0.4912, 0.8208, 0.7098], ["O", 0.4016, 0.5517, 0.9186], ["O", 0.7357, 0.9472, 0.9465], ["O", 0.534, 0.451, 0.7887], ["O", 0.0074, 0.9754, 0.4667], ["O", 0.3834, 0.9624, 0.8803], ["O", 0.0286, 0.2239, 0.5071], ["B", 0.4225, 0.531, 0.5915], ["O", 0.025, 0.4777, 0.7631], ["O", 0.2603, 0.3218, 0.5296], ["O", 0.0522, 0.0706, 0.7249], ["O", 0.7746, 0.8909, 0.744], ["O", 0.0265, 0.436, 0.458], ["Hf", 0.6556, 0.5246, 0.4827], ["O", 0.5991, 0.3294, 0.7336], ["Hf", 0.9971, 0.7999, 0.831], ["O", 0.5309, 0.5906, 0.5954], ["O", 0.5043, 0.831, 0.5029], ["O", 0.8575, 0.2273, 0.5444], ["O", 0.1309, 0.602, 0.9916], ["O", 0.1602, 0.8524, 0.5777], ["B", 0.0654, 0.5358, 0.798], ["B", 0.7128, 0.8222, 0.774], ["O", 0.9212, 0.41, 0.9024], ["O", 0.0287, 0.6935, 0.8837], ["Hf", 0.6234, 0.2634, 0.929], ["Hf", 0.3933, 0.6808, 0.5025], ["O", 0.8435, 0.0845, 0.7651], ["O", 0.4895, 0.7105, 0.7912], ["Hf", 0.0966, 0.5807, 0.4953], ["O", 0.2697, 0.1183, 0.7328], ["O", 0.5742, 0.4859, 0.8629], ["B", 0.5867, 0.643, 0.5639], ["O", 0.5509, 0.3764, 0.4649], ["B", 0.9035, 0.3273, 0.9346], ["O", 0.6066, 0.6109, 0.9812], ["O", 0.7368, 0.4426, 0.5258], ["O", 0.6025, 0.007, 0.6564], ["B", 0.0758, 0.7371, 0.9185], ["Hf", 0.3399, 0.3896, 0.9206], ["O", 0.8285, 0.129, 0.8428], ["O", 0.1783, 0.3962, 0.8992], ["B", 0.5113, 0.9277, 0.4781], ["O", 0.6024, 0.0031, 0.4883], ["O", 0.398, 0.897, 0.7915], ["B", 0.8442, 0.5264, 0.8283], ["B", 0.3414, 0.6624, 0.6389], ["O", 0.0573, 0.9671, 0.8496], ["Hf", 0.5524, 0.2052, 0.4817], ["O", 0.6679, 0.7324, 0.5643], ["O", 0.2666, 0.5299, 0.513], ["B", 0.3962, 0.7444, 0.7057], ["Hf", 0.6239, 0.5941, 0.8173], ["O", 0.1331, 0.1224, 0.987], ["O", 0.1565, 0.1493, 0.4373], ["O", 0.797, 0.471, 0.4527], ["Hf", 0.8773, 0.6, 0.9142], ["O", 0.7094, 0.9881, 0.5624], ["O", 0.8349, 0.5155, 0.9648], ["O", 0.7441, 0.7238, 0.7913], ["O", 0.4861, 0.5865, 0.4555], ["O", 0.393, 0.6659, 0.675], ["O", 0.6072, 0.8845, 0.7804], ["B", 0.5244, 0.3532, 0.7634], ["O", 0.5918, 0.9845, 0.8742], ["O", 0.4443, 0.941, 0.4448], ["Hf", 0.6023, 0.9556, 0.7123], ["O", 0.2737, 0.4133, 0.9746], ["Hf", 0.3826, 0.0925, 0.7796], ["Hf", 0.5664, 0.5987, 0.9113], ["B", 0.8598, 0.9663, 0.763], ["B", 0.1591, 0.0945, 0.7275], ["B", 0.4993, 0.8304, 0.7881], ["O", 0.1621, 0.4599, 0.8186], ["O", 0.8624, 0.8703, 0.4318], ["O", 0.4672, 0.2898, 0.9637], ["B", 0.9686, 0.3694, 0.7649], ["O", 0.7528, 0.234, 0.468], ["O", 0.7187, 0.1209, 0.6977], ["O", 0.3235, 0.7379, 0.5532], ["O", 0.8864, 0.3336, 0.7375], ["O", 0.9447, 0.913, 0.786], ["O", 0.6398, 0.4418, 0.9401], ["O", 0.3454, 0.3913, 0.8454], ["B", 0.9608, 0.163, 0.5348], ["O", 0.2845, 0.7444, 0.4622], ["O", 0.0964, 0.6611, 0.7962], ["O", 0.7361, 0.6981, 0.9244], ["O", 0.859, 0.8821, 0.5041], ["O", 0.1856, 0.7822, 0.9219], ["O", 0.6194, 0.1295, 0.9783], ["O", 0.7049, 0.7123, 0.4694], ["B", 0.3065, 0.4304, 0.5358], ["B", 0.9041, 0.9053, 0.4678], ["O", 0.6836, 0.236, 0.8027], ["B", 0.4807, 0.0196, 0.8631], ["O", 0.1147, 0.6221, 0.4304], ["O", 0.9925, 0.2916, 0.7969], ["O", 0.6684, 0.2444, 0.8698], ["Hf", 0.6889, 0.8605, 0.5241], ["O", 0.9849, 0.4967, 0.5278], ["O", 0.7008, 0.1787, 0.6285], ["Hf", 0.0555, 0.366, 0.8615], ["O", 0.5473, 0.6078, 0.5267], ["O", 0.3257, 0.5907, 0.8234], ["O", 0.2902, 0.7611, 0.623], ["O", 0.3374, 0.5552, 0.6187], ["O", 0.4687, 0.2809, 0.895], ["Hf", 0.7468, 0.234, 0.7438], ["O", 0.0661, 0.7475, 0.5068], ["O", 0.5106, 0.0668, 0.7415], ["O", 0.0536, 0.196, 0.8627], ["O", 0.7699, 0.4908, 0.8], ["O", 0.3278, 0.3891, 0.427], ["O", 0.0017, 0.3093, 0.9576], ["O", 0.5957, 0.14, 0.4223], ["O", 0.2056, 0.0552, 0.8079], ["O", 0.3754, 0.1861, 0.4702], ["O", 0.5894, 0.7233, 0.8674], ["O", 0.9833, 0.0552, 0.5502], ["Hf", 0.7049, 0.8546, 0.8932], ["O", 0.3055, 0.9695, 0.9664], ["Hf", 0.0795, 0.9126, 0.5308], ["Hf", 0.9842, 0.117, 0.8166], ["O", 0.968, 0.5194, 0.8303], ["O", 0.9906, 0.7247, 0.9489], ["O", 0.4428, 0.2701, 0.7799], ["B", 0.2579, 0.783, 0.584], ["B", 0.6738, 0.106, 0.659], ["Hf", 0.2868, 0.7293, 0.7905], ["Hf", 0.3411, 0.8606, 0.9246], ["Hf", 0.2124, 0.1805, 0.4971], ["B", 0.281, 0.481, 0.8291], ["O", 0.3979, 0.4507, 0.562], ["O", 0.2113, 0.0203, 0.5159], ["O", 0.4807, 0.7728, 0.9473], ["O", 0.3071, 0.7375, 0.7336], ["Hf", 0.8813, 0.3796, 0.4988], ["O", 0.8003, 0.2679, 0.9398], ["O", 0.5784, 0.208, 0.5387], ["Hf", 0.7112, 0.1561, 0.5706], ["Hf", 0.5125, 0.3176, 0.8382], ["O", 0.462, 0.1111, 0.8358]]}, "definitions": "The barrier for holes is the channel's valence edge less the insulator's, and that for electrons is the insulator's conduction edge less the channel's. By our own rule, the glass's valence edge passes over one filled level for every 20 anions, which in oxides usually puts it 0.2 to 0.7 eV under the highest, and with nitrogen can put it further. Its conduction edge passes over up to as many empty levels that are spread over fewer than ten atoms.", "run_times": ["r²SCAN and HSE06 on the channel's crystal in our DFT code (8 atoms): 227 s on 16 vCPUs (AMD EPYC).", "melt, quench and vibrations of the glass with PET-MAD, 6 runs (110 atoms): 899 to 1,088 s each on 4 vCPUs (Intel Xeon).", "r²SCAN relaxation of the glass in our DFT code, 6 runs (110 atoms): 247 to 1,365 s each on 16 vCPUs (AMD EPYC, Intel Xeon).", "levels of the glass in our DFT code, once with HSE06 and twice with dielectric-dependent PBE0, 6 runs (110 atoms): 320 to 625 s each on 16 vCPUs (AMD EPYC, Intel Xeon).", "melt and quench of the insulator on the channel with PET-MAD, 10 runs (236 atoms): 1,027 to 1,796 s each on 16 vCPUs (AMD EPYC).", "r²SCAN relaxation of the stack in our DFT code, 10 runs (236 atoms): 247 to 826 s each on 16 vCPUs (AMD EPYC, Intel Xeon)."]}